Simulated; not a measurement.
{"material": "amorphous SiO₂/largely crystalline HfO₂ with an oxide layer of 50% In and 50% Sc", "family": "dipole layers between amorphous silica and largely crystalline hafnia", "design": {"dopant": "In", "codopant": "Sc", "share": 50}, "added_cations_1e14_per_cm2": {"In": 3.63, "Sc": 3.63}, "method": "Learned potentials made this structure. NEP89 quenched the two films, and PET-MAD relaxed them, and then, with every mass set to 25 u, melted the middle of the stack at 5000 K, held it at 3200 K for 4.5 ps, cooled it to 1400 K in 9 ps and then to 100 K, and relaxed it. r²SCAN at 500 eV (PAW, Γ point, dipole correction) then relaxed it for up to 12 steps, towards 0.12 eV/Å. Atoms tagged 0 stayed where the potentials put them, and those tagged 2 moved as one body. The undoped stacks' and crystalline oxides' values were calculated beforehand in the DFT code, with the same PAW files. A threshold shift is the vacuum step of a blank, which is the same stack with a layer of HfO₂, less this stack's.", "check_against_measurements": "This method missed its check: for six elements, differences between mean shifts were 0.32 V off, where 0.25 was allowed and predicting no change gives 0.44. That supports a large change's direction, and not its size. The other quantities are unchecked. No measured shift was compared for In. Measured with Sc alone, in other stacks: −0.05 V for a whole film of its oxide, with fixed charge taken out (Adachi et al., ECS Transactions 11(4), 157, 2007).", "limits": "There is no silicon channel, gate metal or fixed charge, and the layer was put at the interface by hand. The potentials have no explicit long-range electrostatics. PET-MAD's energies favour large dipoles more than r²SCAN's do, so it probably exaggerates differences between layers. The slab's free faces can set its gap. The melt's height is fixed by an assumed volume for each oxide, which the added thickness mostly repeats.", "note": "This is one small glass. Its step scatters from glass to glass by 0.6 to 1.2 V, depending on the layer, so only the mean of many is a prediction. A state's shares are as the DFT code divides it among the atoms, and another division would give other shares.", "zero_of_the_shifts": "The blank only adds HfO₂ to HfO₂, which should shift nothing, yet its vacuum step lies 0.26 ± 0.05 V from that of the stack with no layer, for an unknown cause. So the zero of these shifts is unsure by about that much, and those from the blank were mostly more negative than the measured ones. This layer's mean shift is negative from the blank and positive from the stack with no layer, so the calculation doesn't show which way it moves a threshold.", "threshold_shift_of_all_cells_V": {"mean": -0.08, "standard_error": 0.066, "cells": 127, "mean_from_the_stack_with_no_layer": 0.192}, "r2SCAN": {"vacuum_step_hafnia_less_silica_eV": -2.125, "slab_gap_eV": 2.866, "highest_filled_state_shares": {"O": 0.94, "Si": 0.04, "Hf": 0.0, "In": 0.0, "Sc": 0.02}, "lowest_empty_state_shares": {"O": 0.5, "Si": 0.01, "Hf": 0.11, "In": 0.33, "Sc": 0.04}, "threshold_shift_V": 0.566, "largest_force_left_eV_per_angstrom": 0.118, "dopants": {"In": {"effective_coordination_number": 4.49, "oxygen_bond_angstrom": 2.114, "share_of_its_oxygens_on_Si": 0.61, "share_of_its_oxygens_on_Hf": 0.39}, "Sc": {"effective_coordination_number": 4.82, "oxygen_bond_angstrom": 2.073, "share_of_its_oxygens_on_Si": 0.5, "share_of_its_oxygens_on_Hf": 0.5}}, "Si_O_Si_bridges": 40, "oxygens_on_one_Si": 16, "O_O_bonds": 0}, "structure_from_the_learned_potentials": {"cell_angstrom": [10.5, 10.5, 29.0], "elements": "O O Si O O O O Si Si O O Si O O O Si O O Si Si Si O O Si O O O Si O O Si Si O O O O O Si Si O O O Si Si O O Si O O Si O O O O O O O O O Si O Si Si O O O O Si Si O O Si O Hf O Hf O Hf Hf O O Hf Hf O O O O Hf O O O O O O O Hf O Hf O Hf O Hf O O Hf O O Hf O O O Hf O Hf O O O O O Hf O O O Hf O O O O Hf Hf O Hf Hf Hf O O O Hf O O O O O Hf O In O O In Sc O O Sc O In O Sc Sc O O O In O O", "tags": "01110100010100111001001000001100110001001010111011101010000110101111011111221112112122221122211211111212211122222222111112111212122112122221122211111111111111111111", "positions_angstrom": [[2.293, 9.936, 7.259], [7.775, 0.47, 10.128], [8.14, 7.852, 11.726], [5.943, 1.925, 12.369], [10.026, 10.475, 7.464], [0.517, 4.622, 12.13], [7.614, 9.796, 6.155], [3.198, 8.731, 6.664], [0.568, 2.601, 8.732], [4.608, 2.373, 14.978], [9.346, 1.275, 5.367], [4.647, 1.766, 11.432], [1.461, 1.271, 8.74], [9.196, 4.045, 5.499], [7.188, 3.91, 13.531], [5.981, 6.878, 9.758], [1.108, 2.892, 14.122], [6.15, 9.936, 8.311], [1.002, 10.329, 8.158], [7.368, 2.405, 12.969], [3.392, 6.002, 7.541], [3.493, 7.612, 7.817], [1.493, 5.587, 14.375], [0.441, 7.893, 5.864], [5.853, 1.203, 6.349], [0.282, 7.858, 7.506], [1.754, 5.787, 7.607], [6.083, 5.442, 6.806], [4.77, 7.895, 10.101], [5.035, 0.441, 10.483], [0.398, 6.431, 8.316], [9.341, 2.633, 6.288], [7.986, 6.432, 12.425], [4.332, 3.125, 10.617], [2.081, 8.043, 5.592], [0.166, 2.857, 7.19], [4.703, 9.292, 6.183], [4.115, 4.657, 10.154], [6.062, 10.117, 6.694], [10.09, 9.16, 5.283], [7.349, 7.59, 10.264], [6.029, 2.026, 8.81], [6.17, 8.87, 13.827], [9.2, 10.286, 6.059], [0.807, 9.375, 9.453], [1.224, 3.773, 9.607], [0.383, 9.387, 11.033], [9.614, 5.577, 7.72], [10.201, 0.36, 11.317], [4.687, 3.992, 15.35], [9.682, 2.234, 9.521], [6.267, 6.156, 8.249], [4.789, 9.401, 13.169], [4.55, 5.86, 6.34], [3.331, 1.221, 12.149], [10.116, 6.56, 5.352], [7.469, 5.895, 6.033], [5.995, 3.833, 6.81], [8.076, 2.392, 7.268], [6.32, 0.552, 9.457], [9.662, 8.351, 11.376], [9.087, 5.544, 6.144], [9.065, 1.328, 10.694], [3.85, 4.76, 8.51], [1.768, 9.113, 11.816], [2.817, 5.289, 10.913], [5.475, 5.498, 10.642], [1.221, 4.972, 10.726], [6.465, 2.39, 7.292], [8.485, 2.323, 11.816], [0.526, 6.247, 9.914], [0.545, 4.408, 13.802], [6.57, 4.55, 19.992], [8.123, 0.638, 19.654], [4.679, 0.465, 21.708], [8.171, 1.726, 23.286], [1.182, 4.66, 17.917], [1.091, 6.02, 19.55], [2.947, 3.41, 18.347], [6.417, 2.878, 23.715], [3.338, 4.243, 16.317], [6.471, 8.475, 18.471], [9.917, 4.312, 22.184], [7.986, 9.942, 18.051], [4.678, 5.714, 21.702], [9.924, 0.436, 23.661], [1.168, 0.47, 21.703], [4.673, 6.974, 23.284], [8.238, 4.235, 17.942], [9.92, 9.804, 19.946], [9.927, 8.127, 23.713], [8.174, 8.442, 21.9], [4.676, 8.441, 21.895], [8.157, 7.368, 17.983], [2.714, 0.59, 15.635], [4.672, 1.726, 23.286], [6.363, 9.792, 20.064], [4.707, 6.04, 19.646], [0.944, 7.287, 17.835], [6.303, 3.317, 18.16], [9.81, 9.741, 16.31], [1.169, 1.727, 23.285], [6.098, 7.33, 14.266], [1.168, 3.194, 21.894], [1.17, 6.977, 23.28], [2.945, 1.898, 19.864], [2.971, 9.868, 20.024], [10.081, 3.302, 18.187], [6.428, 0.436, 23.658], [4.671, 3.188, 21.892], [2.921, 5.685, 23.646], [9.924, 9.564, 22.187], [8.167, 5.72, 21.703], [2.92, 4.307, 22.181], [8.169, 3.193, 21.896], [1.163, 5.718, 21.7], [6.483, 1.823, 19.614], [4.693, 4.527, 18.396], [4.709, 9.915, 17.912], [9.895, 8.601, 18.19], [2.867, 7.09, 19.579], [2.921, 8.124, 23.712], [2.788, 4.591, 20.037], [4.614, 0.7, 19.563], [9.945, 4.55, 19.956], [6.422, 5.685, 23.66], [9.879, 7.105, 19.807], [6.421, 8.126, 23.717], [2.976, 8.44, 18.007], [6.427, 9.56, 22.189], [8.179, 0.469, 21.705], [1.286, 0.677, 19.606], [8.207, 5.872, 19.535], [6.42, 4.311, 22.186], [9.78, 1.818, 19.507], [9.919, 2.878, 23.713], [2.921, 0.435, 23.654], [8.173, 6.974, 23.288], [2.92, 2.876, 23.712], [1.312, 9.864, 18.06], [1.327, 2.068, 17.966], [1.174, 8.444, 21.89], [9.918, 5.686, 23.656], [2.924, 9.56, 22.187], [7.398, 9.004, 12.686], [0.796, 0.697, 16.316], [4.852, 7.378, 18.101], [6.789, 1.64, 16.873], [2.8, 1.844, 13.978], [2.064, 5.951, 16.125], [6.127, 4.133, 16.197], [4.485, 2.047, 17.892], [8.075, 0.387, 15.945], [7.927, 1.618, 14.293], [8.131, 3.518, 15.431], [6.394, 9.874, 15.2], [6.29, 5.717, 13.157], [4.944, 0.762, 16.206], [2.958, 7.664, 16.273], [9.692, 4.549, 14.677], [4.634, 4.871, 14.04], [3.777, 9.117, 11.446], [6.525, 7.086, 19.941], [9.526, 2.117, 16.58]]}, "structure_after_r2SCAN": {"cell_angstrom": [10.5, 10.5, 29.0], "elements": "O O Si O O O O Si Si O O Si O O O Si O O Si Si Si O O Si O O O Si O O Si Si O O O O O Si Si O O O Si Si O O Si O O Si O O O O O O O O O Si O Si Si O O O O Si Si O O Si O Hf O Hf O Hf Hf O O Hf Hf O O O O Hf O O O O O O O Hf O Hf O Hf O Hf O O Hf O O Hf O O O Hf O Hf O O O O O Hf O O O Hf O O O O Hf Hf O Hf Hf Hf O O O Hf O O O O O Hf O In O O In Sc O O Sc O In O Sc Sc O O O In O O", "tags": "01110100010100111001001000001100110001001010111011101010000110101111011111221112112122221122211211111212211122222222111112111212122112122221122211111111111111111111", "positions_angstrom": [[2.293, 9.936, 7.259], [7.771, 0.431, 10.114], [8.145, 7.792, 11.66], [5.904, 1.917, 12.149], [10.026, 10.475, 7.464], [0.393, 4.494, 11.99], [7.614, 9.796, 6.155], [3.198, 8.731, 6.664], [0.568, 2.601, 8.732], [4.655, 2.259, 14.687], [9.346, 1.275, 5.367], [4.575, 1.725, 11.275], [1.461, 1.271, 8.74], [9.196, 4.045, 5.499], [7.171, 3.852, 13.371], [5.949, 6.871, 9.739], [1.038, 2.76, 13.945], [6.15, 9.936, 8.311], [1.002, 10.329, 8.158], [7.31, 2.357, 12.787], [3.392, 6.002, 7.541], [3.493, 7.612, 7.817], [1.489, 5.457, 14.092], [0.441, 7.893, 5.864], [5.853, 1.203, 6.349], [0.282, 7.858, 7.506], [1.754, 5.787, 7.607], [6.083, 5.442, 6.806], [4.731, 7.856, 10.132], [4.983, 0.388, 10.376], [0.398, 6.431, 8.316], [9.341, 2.633, 6.288], [8.008, 6.363, 12.342], [4.229, 3.104, 10.529], [2.081, 8.043, 5.592], [0.166, 2.857, 7.19], [4.703, 9.292, 6.183], [4.066, 4.654, 10.142], [6.062, 10.117, 6.694], [10.09, 9.16, 5.283], [7.322, 7.575, 10.225], [6.029, 2.026, 8.81], [6.136, 8.772, 13.695], [9.2, 10.286, 6.059], [0.83, 9.37, 9.45], [1.243, 3.79, 9.546], [0.369, 9.359, 11.014], [9.614, 5.577, 7.72], [10.185, 0.331, 11.304], [4.691, 3.878, 15.048], [9.686, 2.21, 9.49], [6.267, 6.156, 8.249], [4.804, 9.486, 13.112], [4.55, 5.86, 6.34], [3.266, 1.134, 11.972], [10.116, 6.56, 5.352], [7.469, 5.895, 6.033], [5.995, 3.833, 6.81], [8.076, 2.392, 7.268], [6.322, 0.547, 9.439], [9.648, 8.322, 11.318], [9.087, 5.544, 6.144], [9.068, 1.294, 10.644], [3.85, 4.76, 8.51], [1.732, 9.071, 11.826], [2.778, 5.28, 10.92], [5.451, 5.471, 10.633], [1.189, 4.96, 10.676], [6.465, 2.39, 7.292], [8.486, 2.341, 11.705], [0.516, 6.261, 9.912], [0.48, 4.285, 13.639], [6.618, 4.378, 19.615], [8.139, 0.481, 19.264], [4.704, 0.269, 21.306], [8.196, 1.53, 22.884], [1.199, 4.499, 17.541], [1.111, 5.842, 19.17], [2.957, 3.242, 17.978], [6.442, 2.682, 23.313], [3.329, 4.094, 15.995], [6.506, 8.316, 18.026], [9.942, 4.116, 21.782], [8.033, 9.784, 17.671], [4.703, 5.518, 21.3], [9.949, 0.24, 23.259], [1.192, 0.274, 21.301], [4.698, 6.778, 22.882], [8.26, 4.052, 17.547], [9.946, 9.624, 19.548], [9.951, 7.931, 23.312], [8.199, 8.246, 21.498], [4.7, 8.245, 21.493], [8.194, 7.193, 17.566], [2.764, 0.472, 15.339], [4.696, 1.53, 22.885], [6.398, 9.596, 19.656], [4.732, 5.914, 19.261], [0.97, 7.119, 17.459], [6.297, 3.156, 17.847], [9.849, 9.551, 15.941], [1.193, 1.531, 22.883], [5.934, 7.216, 14.009], [1.192, 2.998, 21.492], [1.195, 6.781, 22.878], [2.962, 1.714, 19.493], [2.99, 9.684, 19.638], [10.117, 3.124, 17.802], [6.452, 0.24, 23.256], [4.695, 2.992, 21.49], [2.945, 5.489, 23.244], [9.948, 9.368, 21.785], [8.191, 5.524, 21.301], [2.944, 4.111, 21.779], [8.193, 2.997, 21.494], [1.187, 5.522, 21.298], [6.49, 1.646, 19.289], [4.689, 4.371, 18.084], [4.711, 9.772, 17.538], [9.915, 8.43, 17.78], [2.888, 6.914, 19.183], [2.946, 7.928, 23.31], [2.762, 4.406, 19.662], [4.63, 0.53, 19.189], [9.966, 4.367, 19.562], [6.446, 5.489, 23.258], [9.892, 6.926, 19.424], [6.446, 7.93, 23.315], [3.007, 8.304, 17.628], [6.451, 9.364, 21.787], [8.204, 0.273, 21.303], [1.297, 0.505, 19.221], [8.238, 5.712, 19.13], [6.444, 4.115, 21.784], [9.8, 1.65, 19.137], [9.943, 2.682, 23.312], [2.946, 0.239, 23.252], [8.197, 6.778, 22.886], [2.945, 2.68, 23.31], [1.338, 9.708, 17.674], [1.347, 1.904, 17.598], [1.198, 8.248, 21.488], [9.942, 5.49, 23.254], [2.949, 9.364, 21.785], [7.399, 8.931, 12.623], [0.822, 0.514, 15.927], [4.87, 7.235, 17.714], [6.846, 1.529, 16.593], [2.797, 1.843, 13.782], [2.052, 5.841, 15.828], [6.088, 4.043, 15.928], [4.517, 1.897, 17.541], [8.135, 0.243, 15.658], [7.822, 1.497, 14.066], [8.098, 3.393, 15.244], [6.433, 9.654, 15.118], [6.245, 5.622, 12.896], [4.973, 0.606, 15.866], [2.979, 7.549, 15.897], [9.7, 4.448, 14.615], [4.584, 4.721, 13.72], [3.731, 9.151, 11.427], [6.566, 6.92, 19.508], [9.55, 1.886, 16.255]]}, "run_times": ["melt and quench of 2 cells with the learned potential PET-MAD, 64 runs (164 atoms): 2,557 to 7,213 s each on 4 vCPUs (AMD EPYC, Intel Xeon).", "r²SCAN relaxation, 128 runs (164 atoms): 101 to 719 s each on 16 vCPUs (AMD EPYC, Intel Xeon).", "HSE06 single point, 4 runs (164 atoms): 594 to 761 s each on 16 vCPUs (AMD EPYC, Intel Xeon)."]}